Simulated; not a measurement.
{"formula": "HgCdTe2", "space_group": "P-4m2", "property": "point defect", "of": {"defect": "Te vacancy"}, "method": {"name": "r²SCAN+rVV10 supercell at one k-point, searched from several starting structures in PBEsol, corrected for its size, and set against HSE06's band edges", "program": "VASP 6.6.1, with our DFT code for the band edges and the permittivity, and pydefect 0.10.1 for the correction", "known_error": "Seven anion vacancies' levels were 0.6 eV from measured ones on average; formation energies were 0.5 eV off for Schottky and Frenkel pairs, nearly all in halides, and a like calculation of neutral oxygen vacancies was 0.8 eV off."}, "notes": ["The remaining notes are on the crystal's structure and ground state.", "The ground state's two gaps alone don't show whether spin–orbit coupling has inverted the bands.", "With spin–orbit coupling a gap in r²SCAN+rVV10 is usually too narrow, unless the bands are inverted, so it needn't be nearer the real one than the gap without."], "caution": "Some of these results are doubtful; see the notes after them.", "structure": {"cell": {"a": 4.615, "c": 6.511}, "sites": [["Hg", "1a", 0, 0, 0], ["Cd", "1c", 0.5, 0.5, 0.5], ["Te", "2g", 0, 0.5, 0.2511]], "relaxed_in": "r²SCAN+rVV10", "starting_structure": "an ordered model of a disordered alloy, made by putting other elements into a structure from the Materials Project or the Crystallography Open Database and relaxing it with the learned potential PET-OMat"}, "values": {"host_band_gap_eV": 0.72, "stable_charges": [2, 0], "further_charges_may_be_stable": true, "transition_levels": [{"charges": "+2/0", "above_valence_band_eV": 0.34, "below_conduction_band_eV": 0.38}], "formation_energy_with_fermi_level_at_valence_band_top_eV": {"+2": 0.72, "0": 1.4}, "formation_energy_with_fermi_level_in_mid_gap_eV": 1.4, "growth_for_these_energies": {"favours_the_defect": "most", "chemical_potentials_from_elements_at_0_K_eV": {"Te": -0.32}, "in_equilibrium_with": ["the phases into which the crystal would decompose, in its place", "elemental Hg", "solid CdTe from the Materials Project"]}, "opposite_growth": {"chemical_potentials_from_elements_at_0_K_eV": {"Te": 0.0}, "in_equilibrium_with": ["the phases into which the crystal would decompose, in its place", "elemental Te"], "adds_to_formation_energy_eV": 0.32}}, "ground_state": {"method": "r²SCAN+rVV10", "program": "our DFT code", "energy_above_hull_meV_per_atom": 5, "magnetic_order": "none"}, "notes_on_the_results": {"notes": ["Charges from +2 to 0 were calculated, in a supercell of 48 atoms whose images lie 12.2 Å apart. There, at one mean-value k-point, away from Γ, VASP relaxed eight defect structures with PBEsol, and then, with r²SCAN+rVV10, the best at each charge that the defect held. A relaxation stops, often at its first step in the second functional, once it is predicted to gain under 4 meV more in the first or 8 meV in the second, and that gain is counted. One that runs out of steps may have up to 50 meV left. The size correction (after Kumagai and Oba) uses a static permittivity of 15.3 to 17.5 by axis. Across a direct gap of only 0.34 eV that permittivity may be too large, and so the correction too small.", "Aligned by the mean electrostatic potential, HSE06's valence-band top lies 0.21 eV below r²SCAN+rVV10's, and its conduction-band bottom 0.22 eV above r²SCAN+rVV10's, whose gap is 0.29 eV with the supercell's settings. These values leave out spin–orbit coupling, which narrows the ground state's gap by 0.24 eV. Unless it is said below, a deep level stays put while those edges move, so its depth changes by that edge's shift.", "The level (+2/0) takes more than one electron at once (negative U), and there the charge +1 lies 0.37 eV higher by a hydrogen-like estimate.", "At a charge of +2, its 2 nearest Cd (at first 2.82 Å away) move about 0.65 Å outwards, and its 2 nearest Hg (at first 2.83 Å away) move about 0.7 Å outwards. At a charge of 0, one Hg atom nearby moves 2.5 Å, into the empty site, and then has 2 Cd at 3.13 to 3.37 Å and 1 Hg at 3.38 Å.", "These energies put the crystal 5 meV per atom above its competing phases of other formulas, which is within the functional's error, so it is taken as level with them, which narrows the chemical potentials' range or fixes them.", "No run was made at a negative charge, since the search stops where PBEsol shows no level of the defect's own for more electrons, so such a state isn't ruled out.", "At a charge of 0 it has in effect become Hg on Te's site beside a vacancy of Hg. No barrier to that change was calculated, so a plain vacancy may persist, with other levels. Only the nearest neighbours are listed, so longer bonds may be left out.", "Another form of this crystal is 1 meV per atom lower, so this one may be unstable to a distortion that this supercell can't hold.", "The remaining notes are on the crystal's structure and ground state.", "In r²SCAN+rVV10, a gap as narrow as this crystal's is often half the real one, or less."]}, "run_times": {"this_property": ["Our DFT code, r²SCAN single point, 2 runs (4 atoms): 6 s (64 k-points) and 9 s (256 k-points) on 4 vCPUs (AMD EPYC).", "Our DFT code, r²SCAN single point with band energies, 4 runs (4 atoms): from 7 s (150 k-points, bands at 3 k-points) to 12 s (150 k-points, bands at 90 k-points) on 4 vCPUs (AMD EPYC), summing to 34 s.", "Our DFT code, HSE06 single point (4 atoms, 108 k-points): 16 s on 16 vCPUs (AMD EPYC).", "Our DFT code, r²SCAN DFPT Γ-point phonons, permittivity and Born charges with their ground state (4 atoms, 256 k-points, 1,372-point k-mesh for the density and further k-points of its own for the field's response): 25 s on 16 vCPUs (AMD EPYC).", "pydefect, finite-size charge corrections, 7 runs: 3 to 4 s each on 4 vCPUs (AMD EPYC), summing to 22 s.", "Its runs, timed or not, include those on the perfect crystal, and any on an element, but not those behind its hull of competing phases."]}}